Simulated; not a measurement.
{"property": "hyperfine couplings of a paramagnetic defect, as ESR and ENDOR would see them", "host": "zircon, ZrSiO₄", "formula": "ZrSiO4", "defect": "Al on a site of Si", "symbol": "Al_Si", "charge": 1, "spin_S": "1", "method": "Every coupling is calculated by DFT, and not measured, in the plane-wave PAW program VASP 6.6.1 (a patched build), with the tensors as in Szász, Hornos, Marsman and Gali (Phys. Rev. B 88, 075202). Each is under its method's name: the screened hybrid HSE06; DD-PBE0, an unscreened hybrid with a share of 1/ε∞ = 0.257 of exact exchange (with ε∞ from r²SCAN in our DFT code); the meta-GGA r²SCAN; or the GGA PBEsol. With less exact exchange a trapped carrier tends to spread further. The cell has 180 sites, on r²SCAN's lattice from our DFT code, with the Γ point alone, a cutoff of 400 eV and the PAW files Al_GW, O, Si_GW and Zr_sv_GW. The starting structure and the spin came from an earlier search over sites, shapes and spins, in r²SCAN and HSE06 in our DFT code. HSE06 relaxed it at that spin, aiming at forces under 0.05 eV/Å. Each method was then made self-consistent at that one structure and spin, from HSE06's orbitals. The contact term includes VASP's perturbative term for the core's polarisation at O, which VASP finds with a GGA's potential in every method. It leaves out the frozen core's polarisation at Al, Si and Zr. No zero-field splitting is given, since this method can't give one for spins on heavier atoms or on separate anions. The calculation is scalar-relativistic, with no spin–orbit coupling, and so has no g shift and no orbital term. It has no vibrations either. Nuclear spins, moments and abundances are from EasySpin's table, after Stone (IAEA INDC(NDS)-0658 and 0650).", "lab_check": "For nuclei other than transition-metal guests' own, the method passed its check against 73 measured couplings of 45 centres: HSE06's median error in a coupling's size was 7%, with 65 within 30%. DD-PBE0's was 7%, r²SCAN's 10% and PBEsol's 19%. HSE06's median error in 16 measured quadrupole couplings' sizes was 8%, and 58 of 71 centres had the point group of their source's model. Signs weren't checked, and many of the measured values were read from abstracts or from others' tables. Another 8 measured centres have no finished calculation.", "known_error": "In tests in HSE06 on a few centres, the largest coupling of the atom with the most spin changed by up to 7% in a cell twice as large (5 centres, in SiC, AlN, Si₃N₄ and HfO₂), by up to 3% with a higher cutoff and finer grids (9 centres), and by under 1% when relaxed further (10). In the first two of those tests, weaker couplings changed by up to 11% and 6%. All of those were at the Γ point. For five more centres in smaller cells of InGaZnO₄, In₂O₃ and ZnO, three of them at a mean-value point, the higher cutoff and finer grids changed none by over 4%. In narrower gaps the spin reaches further, and the errors are larger: for Se⁺ in Si, in PBEsol, 512 sites on a mesh changed the nearest Si's coupling by about 20%, and a weaker one by over a factor of two. Each PAW file was tested on a few small radicals or free ions, against all-electron X2C in PySCF in the same functional, with the coupling's operator by our own code. Each isotope below has VASP's error in a for the worst test with s-like spin, and for the worst with pure p or d spin, whose a comes from polarisation alone, where there was such a test. Those errors are percentages of the all-electron HSE06 value, and a positive one lies on the side away from zero. With p or d spin, much of r²SCAN's and PBEsol's difference from HSE06 in a is this error in the core's treatment, so b and the atoms' spins compare the functionals more fairly. The field gradients weren't tested in that way. Quadrupole couplings of B, Zn, Ga, Ge and In may be somewhat off. Searching 61 defects again, with three times the random moves, found a lower state at 7 of their 183 stable charges (4%).", "definitions": "Couplings are for H = S·A·I, with the state's whole spin S, and include the sign of the isotope's magnetic moment. The isotropic part a is the contact term. The axial part b is half of the dipolar principal value of largest size, so an axial tensor has a + 2b along its axis and a − b across it. At g = 2, 28.0 MHz splits a line by 1 mT. Vzz is the electric field gradient's principal value of largest size, and η is |Vxx − Vyy|/|Vzz|. In the methods other than HSE06, b and Vzz are from the principal values whose axes lie nearest to HSE06's. An atom's spin is the net spin, in electrons, of all the space that is nearer to it than to any other atom, so a vacancy's is shared among its neighbours. The parts by angular momentum are those within its PAW sphere, which misses much of a diffuse orbital and can take in some of a neighbour's. Places are in Å from the defect's middle. They and the axes are in the Cartesian frame of the primitive cell below. A small v is a vacancy.", "notes": ["The search met a lower state, at this charge or another, in which the host had rearranged further or another defect had formed. That state wasn't taken as a start.", "In PBEsol a level is partly filled, or a filled one lies above an empty one, so there the state isn't a gapped ground state at this spin.", "The quadrupole coupling of Al may be somewhat too small, through its PAW file.", "A small a of Zr is rough, and wasn't used in finding the point group. The couplings were calculated with VASP's fine grid doubled. "], "structure_in_HSE06": {"in_words": "One Al lies on a 4-fold site of Si, with 4 O at 1.68 to 1.79 Å.", "atoms_as_element_x_y_z_spin": ["Al 0.00 0.00 0.00 -0.01", "O -1.13 0.14 1.24 0.02", "O 0.16 -1.13 -1.23 0.02", "O 0.13 1.41 -1.10 0.85", "O 1.42 0.14 1.09 0.85"]}, "spin_on_all_atoms_by_element": {"HSE06": {"Al": -0.01, "O": 2.05, "Si": -0.01, "Zr": -0.04}, "DD-PBE0": {"Al": -0.01, "O": 2.05, "Si": -0.01, "Zr": -0.04}, "r²SCAN": {"Al": -0.01, "O": 2.08, "Si": -0.01, "Zr": -0.05}, "PBEsol": {"Al": -0.01, "O": 2.07, "Si": -0.01, "Zr": -0.05}}, "isotopes": {"²⁷Al": {"I": "5/2", "γ/2π_MHz/T": 11.103, "Q_barn": 0.1466, "natural_abundance_percent": 100.0, "tests_on_radicals": {"with s-like spin": {"all_electron_a_in_HSE06_MHz": 640, "VASP's_error_percent": {"HSE06": -1, "r²SCAN": -5, "PBEsol": 0}}, "with pure p spin": {"all_electron_a_in_HSE06_MHz": -118, "VASP's_error_percent": {"HSE06": 4, "r²SCAN": 11, "PBEsol": -4}}, "VASP's_error_in_b_in_HSE06_percent": 0}}, "¹⁷O": {"I": "5/2", "γ/2π_MHz/T": -5.774, "Q_barn": -0.0256, "natural_abundance_percent": 0.038, "tests_on_radicals": {"with s-like spin": {"all_electron_a_in_HSE06_MHz": -275, "VASP's_error_percent": {"HSE06": 3, "r²SCAN": 15, "PBEsol": 6}}, "with pure p spin": {"all_electron_a_in_HSE06_MHz": -58.8, "VASP's_error_percent": {"HSE06": 5, "r²SCAN": 69, "PBEsol": 19}}, "VASP's_error_in_b_in_HSE06_percent": 2}}, "⁹¹Zr": {"I": "5/2", "γ/2π_MHz/T": -3.975, "Q_barn": -0.176, "natural_abundance_percent": 11.22, "tests_on_radicals": {"with pure d spin": {"all_electron_a_in_HSE06_MHz": 241, "VASP's_error_percent": {"HSE06": 16, "r²SCAN": 58}}, "with s-like spin": {"all_electron_a_in_HSE06_MHz": -255, "VASP's_error_percent": {"HSE06": -12, "r²SCAN": -9, "PBEsol": -10}}, "VASP's_error_in_b_in_HSE06_percent": 0}}, "²⁹Si": {"I": "1/2", "γ/2π_MHz/T": -8.465, "natural_abundance_percent": 4.6832, "tests_on_radicals": {"with s-like spin": {"all_electron_a_in_HSE06_MHz": -416, "VASP's_error_percent": {"HSE06": 1, "r²SCAN": -5, "PBEsol": 2}}, "with pure p spin": {"all_electron_a_in_HSE06_MHz": -145, "VASP's_error_percent": {"HSE06": 3, "r²SCAN": -15, "PBEsol": 8}}, "VASP's_error_in_b_in_HSE06_percent": -1}}}, "about_the_shells": "No symmetry was imposed on the runs. The approximate point group has those of the crystal's operations that keep the nearby atoms within 0.07 Å (0.2 Å in a flexible network, if its bonds match), and the main spins and their couplings within 15%, in HSE06 or on a mesh if one was run. Spins and tensors are averaged over it, since the supercell and its k-point often have less symmetry than the defect. Where they split like nuclei by more than that, the group found is too low. A shell is the nuclei of one element that lie about as far from the defect's middle and whose principal values match within about 5% of the largest, by symmetry or by chance. Its values are their mean, and its place, neighbours and axis are those of one of them. Only the defect's own atoms, those with the most spin and the most strongly coupled are given, and none that lies nearly as close to the defect's image in the next cell. The values are for one frozen structure, whose spin can be gathered on fewer atoms than ESR finds. A real centre that hops or tunnels between like distortions shows their average, and one on another of the host's sites may differ.", "approximate_point_group": "C2", "shells": [{"nucleus": "²⁷Al", "count": 1, "role": "the defect's own", "place_Å": "0.00 0.00 0.00", "from_the_nearest_atom_with_the_most_spin_Å": 1.79, "neighbours": "4 O at 1.68 to 1.79 Å", "spin_on_each_atom": {"HSE06": -0.005, "DD-PBE0": -0.005, "r²SCAN": -0.01, "PBEsol": -0.008}, "spin_in_its_sphere_in_HSE06": {"s": -0.005, "p": -0.011, "d": 0.003}, "isotropic_a_MHz": {"HSE06": -22.5, "DD-PBE0": -22.5, "r²SCAN": -21.7, "PBEsol": -16.0}, "axial_b_MHz": {"HSE06": 0.81, "DD-PBE0": 0.82, "r²SCAN": 0.64, "PBEsol": 0.45}, "principal_values_in_HSE06_MHz": [-24.0, -22.6, -20.8], "quadrupole_coupling_eQVzz/h_MHz": {"HSE06": -19.4, "DD-PBE0": -19.5, "r²SCAN": -17.5, "PBEsol": -16.3}, "η_in_HSE06": 0.29}, {"nucleus": "¹⁷O", "count": 2, "role": "the one with the most spin in HSE06", "place_Å": "1.42 0.14 1.09", "neighbours": "1 Al at 1.79 Å and 2 Zr at 2.23 to 2.38 Å", "spin_on_each_atom": {"HSE06": 0.849, "DD-PBE0": 0.857, "r²SCAN": 0.703, "PBEsol": 0.5}, "spin_in_its_sphere_in_HSE06": {"s": 0.012, "p": 0.675}, "isotropic_a_MHz": {"HSE06": -23.6, "DD-PBE0": -23.9, "r²SCAN": -41.3, "PBEsol": -8.94}, "core's_part_of_a_in_HSE06_MHz": 53.2, "axial_b_MHz": {"HSE06": -62.2, "DD-PBE0": -62.8, "r²SCAN": -51.5, "PBEsol": -32.2}, "principal_values_in_HSE06_MHz": [-148, 39.7, 37.5], "axis_of_b_in_HSE06": "-0.06 1.00 -0.02", "quadrupole_coupling_eQVzz/h_MHz": {"HSE06": -14.4, "DD-PBE0": -14.6, "r²SCAN": -11.4, "PBEsol": -6.01}, "η_in_HSE06": 0.18}, {"nucleus": "¹⁷O", "count": 2, "place_Å": "0.21 -1.90 2.54", "from_the_nearest_atom_with_the_most_spin_Å": 2.79, "neighbours": "1 Si at 1.63 Å and 2 Zr at 2.13 to 2.32 Å", "spin_on_each_atom": {"HSE06": 0.036, "DD-PBE0": 0.035, "r²SCAN": 0.05, "PBEsol": 0.046}, "spin_in_its_sphere_in_HSE06": {"s": 0.001, "p": 0.034}, "isotropic_a_MHz": {"HSE06": -2.94, "DD-PBE0": -2.93, "r²SCAN": -3.91, "PBEsol": -1.72}, "core's_part_of_a_in_HSE06_MHz": 2.7, "axial_b_MHz": {"HSE06": -3.33, "DD-PBE0": -3.24, "r²SCAN": -4.19, "PBEsol": -2.86}, "principal_values_in_HSE06_MHz": [-9.61, 0.5, 0.28], "axis_of_b_in_HSE06": "0.59 0.61 -0.53", "quadrupole_coupling_eQVzz/h_MHz": {"HSE06": 3.02, "DD-PBE0": 3.0, "r²SCAN": 2.71, "PBEsol": 2.44}, "η_in_HSE06": 0.77}, {"nucleus": "¹⁷O", "count": 2, "place_Å": "0.21 2.21 2.54", "from_the_nearest_atom_with_the_most_spin_Å": 2.79, "neighbours": "1 Si at 1.63 Å and 2 Zr at 2.12 to 2.34 Å", "spin_on_each_atom": {"HSE06": 0.033, "DD-PBE0": 0.032, "r²SCAN": 0.044, "PBEsol": 0.037}, "spin_in_its_sphere_in_HSE06": {"s": 0.001, "p": 0.03}, "isotropic_a_MHz": {"HSE06": -2.66, "DD-PBE0": -2.65, "r²SCAN": -3.39, "PBEsol": -1.29}, "core's_part_of_a_in_HSE06_MHz": 2.45, "axial_b_MHz": {"HSE06": -3.07, "DD-PBE0": -2.99, "r²SCAN": -3.66, "PBEsol": -2.16}, "principal_values_in_HSE06_MHz": [-8.8, 0.49, 0.34], "axis_of_b_in_HSE06": "-0.58 0.61 0.53", "quadrupole_coupling_eQVzz/h_MHz": {"HSE06": 2.9, "DD-PBE0": 2.89, "r²SCAN": 2.63, "PBEsol": 2.28}, "η_in_HSE06": 0.87}, {"nucleus": "¹⁷O", "count": 2, "place_Å": "3.45 -1.04 -0.39", "from_the_nearest_atom_with_the_most_spin_Å": 2.78, "neighbours": "1 Si at 1.63 Å and 2 Zr at 2.15 to 2.28 Å", "spin_on_each_atom": {"HSE06": 0.024, "DD-PBE0": 0.022, "r²SCAN": 0.046, "PBEsol": 0.039}, "spin_in_its_sphere_in_HSE06": {"s": 0.001, "p": 0.021}, "isotropic_a_MHz": {"HSE06": -1.79, "DD-PBE0": -1.73, "r²SCAN": -3.28, "PBEsol": -1.09}, "core's_part_of_a_in_HSE06_MHz": 1.79, "axial_b_MHz": {"HSE06": -2.31, "DD-PBE0": -2.19, "r²SCAN": -4.02, "PBEsol": -3.08}, "principal_values_in_HSE06_MHz": [-6.4, 0.55, 0.5], "axis_of_b_in_HSE06": "0.85 -0.29 -0.45", "quadrupole_coupling_eQVzz/h_MHz": {"HSE06": -2.54, "DD-PBE0": -2.55, "r²SCAN": -2.2, "PBEsol": -2.24}, "η_in_HSE06": 0.75}, {"nucleus": "¹⁷O", "count": 2, "place_Å": "3.47 1.37 -0.39", "from_the_nearest_atom_with_the_most_spin_Å": 2.81, "neighbours": "1 Si at 1.63 Å and 2 Zr at 2.14 to 2.28 Å", "spin_on_each_atom": {"HSE06": 0.021, "DD-PBE0": 0.02, "r²SCAN": 0.035, "PBEsol": 0.031}, "spin_in_its_sphere_in_HSE06": {"p": 0.019}, "isotropic_a_MHz": {"HSE06": -1.31, "DD-PBE0": -1.28, "r²SCAN": -2.24, "PBEsol": -0.95}, "core's_part_of_a_in_HSE06_MHz": 1.58, "axial_b_MHz": {"HSE06": -2.1, "DD-PBE0": -2.02, "r²SCAN": -3.18, "PBEsol": -2.38}, "principal_values_in_HSE06_MHz": [-5.52, 0.89, 0.69], "axis_of_b_in_HSE06": "0.85 0.28 -0.44", "quadrupole_coupling_eQVzz/h_MHz": {"HSE06": -2.5, "DD-PBE0": -2.5, "r²SCAN": -2.25, "PBEsol": -2.29}, "η_in_HSE06": 0.74}, {"nucleus": "⁹¹Zr", "count": 2, "place_Å": "0.17 3.59 -1.53", "from_the_nearest_atom_with_the_most_spin_Å": 2.22, "neighbours": "8 O at 2.06 to 2.30 Å", "spin_on_each_atom": {"HSE06": -0.011, "DD-PBE0": -0.01, "r²SCAN": -0.012, "PBEsol": -0.008}, "spin_in_its_sphere_in_HSE06": {"s": -0.002, "p": -0.001, "d": -0.008}, "isotropic_a_MHz": {"HSE06": 4.18, "DD-PBE0": 4.1, "r²SCAN": 3.74, "PBEsol": 3.06}, "axial_b_MHz": {"HSE06": 0.24, "DD-PBE0": 0.25, "r²SCAN": 0.22, "PBEsol": 0.14}, "principal_values_in_HSE06_MHz": [4.67, 4.01, 3.86], "axis_of_b_in_HSE06": "-0.07 0.97 -0.21", "quadrupole_coupling_eQVzz/h_MHz": {"HSE06": -15.3, "DD-PBE0": -15.3, "r²SCAN": -17.8, "PBEsol": -20.0}, "η_in_HSE06": 0.98}, {"nucleus": "²⁹Si", "count": 2, "place_Å": "3.46 0.17 -1.48", "from_the_nearest_atom_with_the_most_spin_Å": 3.28, "neighbours": "4 O at 1.62 to 1.63 Å", "spin_on_each_atom": {"HSE06": -0.002, "DD-PBE0": -0.001, "r²SCAN": -0.002, "PBEsol": -0.001}, "spin_in_its_sphere_in_HSE06": {"p": -0.001}, "isotropic_a_MHz": {"HSE06": 1.75, "DD-PBE0": 1.66, "r²SCAN": 3.07, "PBEsol": 2.24}, "axial_b_MHz": {"HSE06": -0.21, "DD-PBE0": -0.21, "r²SCAN": -0.16, "PBEsol": -0.11}, "principal_values_in_HSE06_MHz": [2.05, 1.86, 1.32], "axis_of_b_in_HSE06": "0.79 -0.22 -0.57"}], "agreement_between_methods": {"about": "Each is against HSE06. The overlap is 1 − Σ|s − s′|/Σ(|s| + |s′|) over all atoms, and is 1 where their spins are the same. The counts and the mean are over the shells above that have a principal value of 5 MHz or more in HSE06, and the mean is of the changes' sizes, in the principal value whose axis lies nearest to that of HSE06's largest. DD-PBE0 has nearly HSE06's share of exact exchange in this host, so their agreement is little test.", "DD-PBE0": {"overlap_of_the_atoms'_spins": 0.99, "shells_with_the_same_sign_of_a": "6 of 6", "same_strongest_shell": true, "mean_change_in_the_largest_principal_value_percent": 2}, "r²SCAN": {"overlap_of_the_atoms'_spins": 0.85, "shells_with_the_same_sign_of_a": "6 of 6", "same_strongest_shell": true, "mean_change_in_the_largest_principal_value_percent": 32}, "PBEsol": {"overlap_of_the_atoms'_spins": 0.66, "shells_with_the_same_sign_of_a": "6 of 6", "same_strongest_shell": true, "mean_change_in_the_largest_principal_value_percent": 26}}, "host_crystal": {"space_group": "I4_1/amd", "primitive_cell_Å": ["3.3114 3.3114 2.9940", "-3.3114 -3.3114 2.9940", "3.3114 -3.3114 -2.9940"], "supercell_matrix": [[-3, -2, -2], [2, 0, -1], [0, -1, 2]], "nearest_image_Å": 13.8}, "run_times": ["a rough start in PBEsol or PBEsol+U, an HSE06 relaxation, and the couplings in HSE06 and then in the three other methods, in VASP (180 atoms): 19,038 s on 16 vCPUs (Intel Xeon)."]}